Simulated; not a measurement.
{"formula": "BiSeBr", "space_group": "Pnma", "property": "dielectric response", "method": {"name": "r²SCAN perturbation theory for the field, and r²SCAN+rVV10 finite displacements for the vibrations, at 0 K", "program": "dft", "known_error": "In our tests of r²SCAN on salts of Pb or Bi, without spin–orbit coupling, the static permittivity was typically 17% from the measured one and up to 68% (12 crystals), and no electronic permittivity under 10 was compared with a measurement."}, "notes": ["The indices and the reflectance, at normal incidence, hold well below the gap and above the vibrations, and the polarisability is by Clausius and Mossotti's relation. A single permittivity is a mean over directions, and the single index and the reflectance follow from the mean electronic permittivity. The principal indices are listed lowest first, and the birefringence is their spread.", "Tensors have x along a and y in the plane of a and b, and a Born tensor is that of the atom at its site's listed position, with a row for each direction of the field.", "The listed frequencies are harmonic, at Γ and transverse, with each degenerate set given once. Stability away from Γ wasn't calculated.", "The remaining notes are on the crystal's structure and ground state.", "Without spin–orbit coupling, the gap in r²SCAN+rVV10 of a compound of Pb, Bi or Po can be far wider than the real one, as it is in PbTe and Bi₂Te₃.", "With spin–orbit coupling a gap in r²SCAN+rVV10 is usually too narrow, so it needn't be nearer the real one than the gap without."], "structure": {"cell": {"a": 8.295, "b": 4.114, "c": 10.473}, "sites": [["Bi", "4c", 0.1305, 0.25, 0.1336], ["Se", "4c", 0.3191, 0.25, 0.4513], ["Br", "4c", 0.0204, 0.25, 0.6863]], "relaxed_in": "r²SCAN+rVV10", "starting_structure": "a calculated one from the Materials Project"}, "values": {"static_permittivity": 33.4, "electronic_permittivity": 7.97, "ionic_permittivity": 25.4, "refractive_index": 2.82, "principal_refractive_indices": [2.564, 2.793, 3.089], "birefringence": 0.524, "reflectance_below_the_gap": 0.227, "electronic_polarisability_Å3_per_formula_unit": 14.9, "static_permittivity_tensor": [[11.8, 0, 0], [0, 66.8, 0], [0, 0, 21.5]], "electronic_permittivity_tensor": [[6.58, 0, 0], [0, 9.54, 0], [0, 0, 7.8]], "born_charges_e": [{"site": "Bi", "mean": 4.03, "tensor": [[2.65, 0, 0.31], [0, 5.65, 0], [1.04, 0, 3.8]]}, {"site": "Se", "mean": -1.75, "tensor": [[-0.95, 0, -0.05], [0, -2.62, 0], [0.64, 0, -1.69]]}, {"site": "Br", "mean": -2.28, "tensor": [[-1.71, 0, 0.71], [0, -3.03, 0], [1.08, 0, -2.1]]}], "infrared_active_frequencies_cm-1": [42, 45, 54, 76, 77, 99, 112, 143, 174, 175, 191, 191], "permittivity_that_each_adds": [0.35, 2.12, 18.5, 0.05, 0.79, 2.12, 0.43, 0.55, 0.24, 0.09, 0.07, 0.04], "other_optical_frequencies_cm-1": [23, 43, 43, 46, 47, 68, 69, 69, 81, 81, 85, 91, 114, 136, 140, 148, 149, 167, 175, 188, 191], "highest_polar_longitudinal_frequency_cm-1": 196}, "measured": ["Measured on BiSeBr (Pnma): highest zone-centre phonon 180 cm⁻¹ (film, Raman)."], "ground_state": {"method": "r²SCAN+rVV10", "program": "dft", "energy_above_hull_meV_per_atom": 0, "magnetic_order": "none"}, "notes_on_the_results": {"notes": ["Of the 25.4 that the ions add to the mean permittivity, 18.5 comes from the vibration at 54 cm⁻¹ (kinetic energy 64% Br and 34% Bi), 2.12 from that at 99 cm⁻¹ (63% Br, 23% Bi and 13% Se) and 2.12 from that at 45 cm⁻¹ (71% Bi and 20% Se). The lowest vibration that adds 0.1 or more is at 42 cm⁻¹ (59% Bi, 21% Br and 19% Se), and adds 0.35. The polar vibrations' mean frequency, weighted by what each adds and taken over inverse squares, is 56 cm⁻¹.", "The lowest optical vibration's kinetic energy is 77% Bi and 17% Se, and the highest one's 67% Se and 24% Bi.", "The structure's symmetry forbids piezoelectricity."]}, "run_times": {"this_property": ["r²SCAN+rVV10 finite-difference Γ-point phonons with their ground state (12 atoms, 40 k-points): 45 s on 16 vCPUs (AMD EPYC).", "r²SCAN DFPT permittivity and Born charges with their ground state (12 atoms, 40 k-points, further k-points of its own for the field's response): 27 s on 16 vCPUs (AMD EPYC).", "Together these used 19 vCPU-minutes."]}}